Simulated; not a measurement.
{"formula": "La3AgGeS7", "space_group": "P6_3", "property": "surface energy and band edges", "of": {"face": "(1 0 -1 0)", "termination": "S, with S at 0.61 Å and La at 1.08 Å beneath it as cut"}, "method": {"name": "r²SCAN on a slab, with HSE06 for the band edges that are marked so", "program": "dft", "known_error": "In our tests on ten faces, ionisation energies were on average 0.4 eV off in HSE06 and 0.8 in r²SCAN, and up to 1.1 and 1.7 too low (MgO), and seven faces' affinities 0.3 and 0.4 eV off on average, and up to 0.9 and 1.2; the surface energy is untested."}, "notes": ["The band edges are the crystal's own, and leave out the face's states in the gap.", "The cut breaks 13.0 La–S (2.93 to 3.12 Å) bonds per nm², for the two new faces together.", "The slab is bare and stoichiometric. A learned potential (PET-OMat) chose its cut and starting positions, from which r²SCAN relaxed it, with its middle held. A reconstruction may have been missed.", "The remaining notes are on the crystal's structure and ground state.", "r²SCAN puts Cu's and Ag's filled d levels too high, so such a compound's gap is typically 0.6 to 1.1 eV too narrow, and can close."], "values": {"surface_energy_J_per_m2": 0.63, "ionisation_energy_eV": 5.91, "electron_affinity_eV": 3.62, "ionisation_energy_hse06_eV": 6.28, "electron_affinity_hse06_eV": 3.46, "gap_at_face_eV": 2.07, "filled_surface_states_above_valence_top_eV": 0.21, "tensile_surface_stress_averaged_over_directions_N_per_m": 0.6, "outer_atoms_move_out_from_slab_middle_A": {"S": -0.03}}, "structure": {"cell": {"a": 10.502, "c": 5.877}, "sites": [["Ag", "2a", 0, 0, 0], ["La", "6c", 0.1238, 0.359, 0.0424], ["Ge", "2b", "1/3", "2/3", 0.6284], ["S", "2b", "1/3", "2/3", 0.2566], ["S", "6c", 0.0908, 0.2646, 0.5275], ["S", "6c", 0.1114, 0.5892, 0.7787]], "relaxed_in": "r²SCAN", "starting_structure": "a calculated one from the Materials Project", "slab": {"atoms": 72, "thickness_A": 27.3, "surface_cell": {"a": 5.88, "b": 10.5, "gamma": 90.0}}}, "ground_state": {"method": "r²SCAN", "program": "dft", "energy_above_hull_meV_per_atom": 0, "magnetic_order": "none"}, "notes_on_the_results": {"notes": ["Another cut of this face gives 0.69 J/m²."]}, "run_times": {"this_property": ["The learned potential PET-OMat, first guess at the structure, which DFT may not use (24 atoms): 10 s on 4 vCPUs (AMD EPYC).", "The learned potential PET-OMat, screening and relaxations of candidate slabs, 5 runs (at most 128 atoms): from 64 s (1 face) to 5.6 min (13 faces) on 16 vCPUs, summing to 12 min.", "r²SCAN relaxation in a fixed cell, 8 runs (cell with vacuum): from 46 s (48 atoms, 3 k-points, 8 steps) to 82 s (72 atoms, 6 k-points, 5 steps) on 16 vCPUs (AMD EPYC), summing to 8.0 min.", "r²SCAN single point, 25 runs: from 21 s (48 atoms, 3 k-points, cell with vacuum) to 16 min (120 atoms, 25 k-points, cell with vacuum) on 16 vCPUs (AMD EPYC), summing to 55 min.", "r²SCAN single point, 5 runs (24 atoms): from 25 s (20 k-points) to 52 s (40 k-points) on 4 vCPUs (AMD EPYC), summing to 3.2 min.", "r²SCAN single point (120 atoms, 30 k-points, cell with vacuum): 7.7 min on 32 vCPUs (AMD EPYC).", "r²SCAN single point with band energies, 4 runs (72 atoms, 8 k-points, cell with vacuum): from 2.3 min to 2.8 min (both of those: bands at 13 k-points) on 16 vCPUs (AMD EPYC), summing to 10 min.", "r²SCAN single point with band energies, 2 runs (24 atoms, bands at 1 k-point): 22 s (16 k-points) and 36 s (36 k-points) on 4 vCPUs (AMD EPYC).", "HSE06 single point with band energies (24 atoms, 36 k-points, bands at 4 k-points): 54 s on 32 vCPUs (AMD EPYC).", "HSE06 single point, 4 runs (48 atoms, cell with vacuum): from 17 min (3 k-points) to 50 min (6 k-points) on 16 vCPUs (AMD EPYC), summing to 2.2 h.", "Together these used 63 vCPU-hours.", "These runs were for 10 cuts of its faces together."]}}